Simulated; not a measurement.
{"formula": "Ra2In2O5", "space_group": "Ima2", "property": "point defect", "of": {"defect": "N on O's site", "site": ["O", "4b", 0.25, 0.6521, 0.3433]}, "method": {"name": "HSE06 supercell at one k-point, with the atoms held where r²SCAN left them after a search in PBEsol, and corrected for its size", "program": "VASP 6.6.1, with our DFT code for the band gap and the permittivities, and pydefect 0.10.1 for the correction", "known_error": "Only two deep acceptors' levels were checked, which were 0.06 and 0.13 eV deeper than measured."}, "notes": ["VASP then ran HSE06 on three of the defect's structures and on the perfect cell, with the atoms held. Those are the states that were stable in r²SCAN or might become so, and the hybrid hasn't tested any other charge. The valence-band top is the perfect cell's highest level, moved by r²SCAN's step from its k-point to the true top, and the gap of 1.9 eV is HSE06's by our DFT code. These values leave out spin–orbit coupling, which hardly changes the ground state's gap.", "Only the nearest neighbours are listed, so longer bonds may be left out.", "The remaining notes are on the crystal's structure and ground state.", "Nearly all the compounds of Ra from which the hull is built are copies of like elements' compounds, so a missing competing phase is likelier than usual.", "The gap of an oxide of Zn, Cd, In or tetravalent Sn in r²SCAN is often half the real one."], "values": {"host_band_gap_eV": 1.89, "stable_charges": [0, -1], "transition_levels": [{"charges": "0/-1", "above_valence_band_eV": 1.65, "below_conduction_band_eV": 0.23}]}, "structure": {"cell": {"a": 16.945, "b": 6.203, "c": 6.092}, "sites": [["Ra", "8c", 0.1112, 0.0101, 0], ["In", "4a", 0, 0, 0.4961], ["In", "4b", 0.25, 0.5599, 0.0163], ["O", "4b", 0.25, 0.6521, 0.3433], ["O", "8c", 0.0064, 0.7459, 0.2497], ["O", "8c", 0.1366, 0.0491, 0.4784]], "relaxed_in": "r²SCAN", "starting_structure": "a guess, made by putting other elements into another crystal's structure, with its cell estimated from like compounds, by learned potentials and a fit to DFT's volumes"}, "ground_state": {"method": "r²SCAN", "program": "our DFT code", "energy_above_hull_meV_per_atom": 10, "magnetic_order": "none"}, "notes_on_the_results": {"notes": ["Charges from +1 to −1 were calculated, in a supercell of 72 atoms whose images lie 9.5 Å apart. There, at one mean-value k-point, away from Γ, VASP relaxed ten defect structures with PBEsol, and then, with r²SCAN, the best at each charge that the defect held. A relaxation stops, often at its first step in the second functional, once it is predicted to gain under 4 meV more in the first or 8 meV in the second, and that gain is counted. One that runs out of steps may have up to 50 meV left. The size correction (after Kumagai and Oba) uses a static permittivity of 13.5 to 16.4 by axis. Of three sites it is on the one that is lowest at a charge of −1, by 0.08 and 0.44 eV in PBEsol. Its other charges were started only there, and on another site its levels may differ.", "As the Fermi level rises through the gap, the defect's charge goes from 0 to −1. (0/−1) lies 1.65 eV above the valence-band top and 0.23 eV below the conduction-band bottom. No positive state was found to be stable in the gap.", "Counting from the valence-band top, the study from r²SCAN's energies, in the same gap, has (0/−1) at 1.67 eV.", "At a charge of −1, it has 2 In at 2.05 Å and 2 Ra at 2.67 Å, where O had 2 In at 2.07 Å and 2 Ra at 2.73 Å. At a charge of 0, with one unpaired electron and 79% of the atoms' spin on one N, it has 2 In at 2.14 Å and 2 Ra at 2.71 Å, where O had 2 In at 2.07 Å and 2 Ra at 2.73 Å."]}, "run_times": {"this_property": ["Our DFT code, r²SCAN single point (18 atoms, 32 k-points): 44 s on 4 vCPUs (Intel Xeon).", "Our DFT code, HSE06 single point with band energies (18 atoms, 32 k-points, bands at 1 k-point): 2.8 min on 32 vCPUs (Intel Xeon).", "Our DFT code, r²SCAN single point with band energies (18 atoms, 64 k-points, bands at 4 k-points): 84 s on 4 vCPUs (Intel Xeon).", "Our DFT code, r²SCAN DFPT Γ-point phonons, permittivity and Born charges with their ground state (18 atoms, 75 k-points, 192-point k-mesh for the field's response in a reduced basis): 44 min on 16 vCPUs (Intel Xeon).", "pydefect, finite-size charge corrections, 12 runs: 2 to 3 s each on 4 vCPUs, summing to 32 s.", "Its runs, timed or not, include those on the perfect crystal, and the semilocal search for the defect's structures."]}}